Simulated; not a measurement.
{"formula": "InGaUCl6", "space_group": "P-31c", "property": "magnetic ground state among collinear orders", "method": {"name": "r²SCAN+U (U = 1 eV on uranium)", "program": "dft", "known_error": "On oxides and halides of Ce and uranium we have tested it on only two measured magnets, which are too few to give its error."}, "notes": ["The moments are spins alone, and a site's is that within a sphere whose radius is about 0.4 of its atom's shortest bond.", "The values with spin–orbit coupling rest on a further run, with no atom moved and the spins started along c. All the others leave it out. A small change in an actinide's spin doesn't show that the coupling matters little.", "The moments on uranium are the spins alone, without the orbital moment, which opposes the spin and is usually as large or larger. The real moments on uranium, and their order, may be quite different, or they may vanish.", "In our tests on UO₂, CeO₂ and CeF₃, the gap in r²SCAN+U was about 1 to 3 eV too narrow (against the measured gaps in Chen and Kaltsoyannis, J. Phys. Chem. C 126, 11426, 2022; Lukens et al., Chemical Science, 2023; and Itoh et al., Journal of Luminescence, 2009).", "With spin–orbit coupling a gap in r²SCAN+U is usually too narrow, so it needn't be nearer the real one than the gap without."], "caution": "Some of these results are doubtful; see the notes after them.", "structure": {"cell": {"a": 7.45, "c": 12.699}, "sites": [["In", "2b", 0, 0, 0], ["Ga", "2c", "1/3", "2/3", 0.25], ["U", "2d", "2/3", "1/3", 0.25], ["Cl", "12i", 0.0358, 0.3825, 0.6312]], "relaxed_in": "r²SCAN+U (U = 1 eV on uranium)", "starting_structure": "a calculated one from the Alexandria database"}, "values": {"magnetic_order": "ferromagnetic", "kind_of_order_is_decided_in_this_method": false, "net_moment_μB_per_formula_unit": 2.0, "magnetisation_T": 0.076, "site_moments_μB": {"U": 1.89}, "with_spin_orbit": {"sizes_of_spin_moments_μB": {"U": 1.78}, "net_spin_moment_μB_per_formula_unit": 1.9}, "without_it_on_the_same_k_points": {"sizes_of_spin_moments_μB": {"U": 1.89}, "net_spin_moment_μB_per_formula_unit": 2.0}}, "ground_state": {"method": "r²SCAN+U", "program": "dft", "energy_above_hull_meV_per_atom": 122}, "notes_on_the_results": {"notes": ["The magnetic order is undecided, since the lowest states are too close to rank with confidence. One of them has opposed spins and no net moment, and the values are for another. The spins lie 7.5 Å or more apart and hardly couple, so they would be paramagnetic at all but the lowest temperatures.", "This is the lowest state found from seven collinear starts. The gap depends on the order: in r²SCAN+U and on the same k-points, another state, with opposed spins and no net moment, has a gap that is 0.17 eV wider.", "The electrons with a U may settle in several states, and this is the lowest that a search found in this cell."]}}